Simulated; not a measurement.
{"material": "Two layers of MoSi₂N₄, parallel, under a vertical pressure of 8 GPa", "series": ["Two layers of MoSi₂N₄, parallel: the vertical pressure changes"], "method": "Plane-wave PAW DFT in VASP, with static nuclei and a dipole correction, for a free-standing stack. It's relaxed in r²SCAN+rVV10 at 550 eV and 15×15 k-points, and again in each of rev-vdW-DF2, optB86b-vdW and LDA, on that method's own lattice. The lattice is the lone layer's. HSE06-D3(BJ) gives single points on the r²SCAN+rVV10 structures, at 450 eV and 6×6 k-points. Levels are generalised Kohn–Sham ones, on the mesh and the lines of symmetry, or for HSE06 on its mesh and at the main method's edges and valleys. Spin–orbit coupling is left out unless it's named, and starts with spin were tried in r²SCAN+rVV10. Each layer's type of structure is assumed, and it may never have been made in that form. The whole upper layer is shifted along the cell's long diagonal, and at each shift only its mean place in the plane is held. Each stacking keeps its symmetry, which in the hollows is threefold. Barriers and stresses are read from a Fourier series through those energies and slopes. The pressure is a constant force on the outermost atoms, whose work the energies include. Real bilayers switch by moving their walls, so the barrier gives no coercive field. The FFT grids are set by hand, so that compared runs share them, and VASP warns wherever one is under its accurate size.", "definitions": "In the eclipsed stacking the facing anions lie over each other, and the hollow ones are a third and two thirds of the cell's long diagonal from it. A stacking's letters are its planes' sites from the bottom, with capitals for the anions and a space between layers. Two layers are parallel if the sites run the same way from the first plane of each to its second. The binding energy is against the layers alone on the same lattice, per area of one interface, and a spacing is between the facing planes of atoms. The potential's step is the electrostatic potential in the vacuum above less that below, and so is positive where the dipole points up. An electron's vacuum level is that much higher below than above. The polarisation is the dipole per area, which is ε₀ times the step. The moved electrons are those that cross the middle of a gap as the layers are put together.", "known_errors": ["Against measurements, r²SCAN+rVV10's mean absolute error, as a share of their mean, is 16% for the steps of BN's and four dichalcogenides' parallel stacks of 2 to 6 layers (chiefly Wang et al., arXiv:2108.07659, and Cao et al., arXiv:2407.20303; 14 values, mostly too low; 18% in changes between like cases, with 13 of 16 the right way; mark met); 2.8% for a BN bilayer's steps up to 1.7 GPa (arXiv:2609.30491; 5 values, mostly too high; 13% in changes between like cases, with 10 of 10 the right way; mark met); 6% for the splittings at K between the layers of WSe₂ (2 values; 36% in changes between like cases, with 1 of 1 the right way; mark met); 7% for bilayers' shear modes (10 values, mostly too low; 29% in changes between like cases, with 4 of 4 the right way; mark met); 6% for their breathing modes (7 values, mostly too low; 48% in changes between like cases, with 5 of 5 the right way; mark met); 51% for a shear wall's width in WS₂ (Weston et al., arXiv:1911.12664, who don't define it; 1 value, too high; mark missed); 0.3% for hexagonal layers' lattice constants, against their bulk crystals' (11 values, mostly too high; 2.2% in changes between like cases, with 53 of 53 the right way; mark met); 1.6% for the distances between layers' middles, against their bulk crystals' (13 values, mostly too high; 3.4% in changes between like cases, with 67 of 67 the right way; mark met). The marks are our own, and were set beforehand.", "Barriers and binding energies weren't checked against measurements. In an early sample of these bilayers, the bridge's energy differs from the RPA's by 6% (40 cases, and 30% at worst) in r²SCAN+rVV10, and by 77% (40 cases, mostly above, and 124% at worst) in HSE06-D3(BJ). Neither the RPA nor HSE06-D3(BJ) has its own spacings, on which that energy depends steeply.", "The LDA has no long-range dispersion. Its binding energies in an early sample of bilayers differ from r²SCAN+rVV10's by 34% (144 cases, mostly below, and 50% at worst).", "In an early sample, Quantum ESPRESSO differs from VASP by 7% (47 cases, mostly below, and at worst −9.9 against +1.9 mV) in the step, and 11% (56 cases, mostly below, and 18% at worst) in the bridge's energy. Each such percentage is the sum of the differences' sizes over the sum of the values'. A later case can differ by more than the sample's worst.", "A Janus layer's own step differs between the codes through Quantum ESPRESSO's potentials, which were made for PBE. In one MoSSe layer its step is 11% under VASP's with PseudoDojo's and 5% over with SG15's, while harder potentials move VASP's by under 2%.", "Band edges and gaps weren't checked against measurements. These methods' gaps, HSE06's included, are usually under a free layer's quasiparticle gap."], "layers_from_the_bottom": [{"layer": "MoSi₂N₄", "structure": "of MoSi₂N₄'s type", "r²SCAN+rVV10": {"own_lattice_constant_A": 2.891, "strain_percent": 0.0, "size_of_its_own_step_V": 0.0}}], "symmetry": "The two hollow stackings are each other's mirror images, with the same energy and opposite dipoles. So only the first is listed, and the bridge and the eclipsed stacking have no vertical dipole.", "lattice_constant_A": {"r²SCAN+rVV10": 2.891, "rev-vdW-DF2": 2.903, "optB86b-vdW": 2.903, "LDA": 2.878}, "stackings": {"first hollow": {"sites": "AbBcBbA BcCaCcB", "spacing_A": {"r²SCAN+rVV10": 2.6, "rev-vdW-DF2": 2.576, "optB86b-vdW": 2.573, "LDA": 2.541}, "potential's_step_mV": {"r²SCAN+rVV10": 331.3, "rev-vdW-DF2": 357.4, "optB86b-vdW": 359.3, "LDA": 387.5, "HSE06-D3(BJ)": 329.8}, "upward_force_left_on_the_upper_layer_eV_per_A_per_cell": {"HSE06-D3(BJ)": -0.121}, "electrons_moved_up_1e12_per_cm2": {"r²SCAN+rVV10": [-7.93]}, "rise_of_the_mean_potential_at_the_atoms_between_the_layers_mV": {"r²SCAN+rVV10": 322.8, "rev-vdW-DF2": 349.2, "rev-vdW-DF2 with spin–orbit coupling": 349.2, "optB86b-vdW": 350.9, "LDA": 377.6, "HSE06": 321.6}, "shear_mode_of_rigid_layers_per_cm": {"r²SCAN+rVV10": 31.8, "rev-vdW-DF2": 31.7, "optB86b-vdW": 31.8, "LDA": 32.5}, "breathing_mode_of_rigid_layers_per_cm": {"r²SCAN+rVV10": 63.4, "rev-vdW-DF2": 62.6, "optB86b-vdW": 62.7, "LDA": 62.3}, "gap_eV": {"r²SCAN+rVV10": 1.444, "rev-vdW-DF2": 1.252, "rev-vdW-DF2 with spin–orbit coupling": 1.249, "optB86b-vdW": 1.252, "LDA": 1.213, "HSE06": 1.915}, "valence_and_conduction_edges_against_the_vacuum_above_eV": {"r²SCAN+rVV10": [-4.933, -3.489], "rev-vdW-DF2": [-5.011, -3.759], "rev-vdW-DF2 with spin–orbit coupling": [-5.012, -3.763], "optB86b-vdW": [-4.97, -3.718], "LDA": [-4.96, -3.747], "HSE06": [-5.334, -3.419]}, "their_places": {"r²SCAN+rVV10": ["Γ, with 96% and 4% on the layers from the bottom", "K, with 0% and 100% on the layers from the bottom"], "rev-vdW-DF2 with spin–orbit coupling": ["Γ, with 96% and 4% on the layers from the bottom", "K, with 0% and 100% on the layers from the bottom"], "HSE06": ["Γ, with 97% and 3% on the layers from the bottom", "K, with 0% and 100% on the layers from the bottom"]}}, "bridge": {"sites": "midway between the hollows", "energy_over_the_first_hollow_meV_per_cell": {"r²SCAN+rVV10": 38.2, "LDA": 38.96, "HSE06-D3(BJ)": 45.4}, "spacing_A": {"r²SCAN+rVV10": 2.667, "LDA": 2.614}, "upward_force_left_on_the_upper_layer_eV_per_A_per_cell": {"HSE06-D3(BJ)": -0.111}}, "eclipsed": {"sites": "AbBcBbA AbBcBbA", "energy_over_the_first_hollow_meV_per_cell": {"r²SCAN+rVV10": 216.98, "rev-vdW-DF2": 211.77, "optB86b-vdW": 212.7, "LDA": 208.99, "HSE06-D3(BJ)": 244.63}, "spacing_A": {"r²SCAN+rVV10": 2.997, "rev-vdW-DF2": 2.981, "optB86b-vdW": 2.977, "LDA": 2.967}, "upward_force_left_on_the_upper_layer_eV_per_A_per_cell": {"HSE06-D3(BJ)": -0.081}}}, "sliding_between_the_hollows": {"change_in_the_step_from_the_first_to_the_second_mV": {"r²SCAN+rVV10": -662.6, "rev-vdW-DF2": -714.7, "optB86b-vdW": -718.6, "LDA": -775.0, "HSE06-D3(BJ)": -659.5}, "half_the_change_in_polarisation_pC_per_m": {"r²SCAN+rVV10": 2.934, "rev-vdW-DF2": 3.164, "optB86b-vdW": 3.181, "LDA": 3.431, "HSE06-D3(BJ)": 2.92}, "methods_agree_on_that_change's_sign": "yes", "barrier_from_the_lower_hollow_meV_per_cell": {"r²SCAN+rVV10": 38.2, "LDA": 38.96}, "barrier_from_the_lower_hollow_meV_per_A2": {"r²SCAN+rVV10": 5.278, "LDA": 5.429}, "largest_shear_stress_out_of_the_lower_hollow_MPa": {"r²SCAN+rVV10": 1577.0, "rev-vdW-DF2": 1552.0, "optB86b-vdW": 1561.0, "LDA": 1629.0}}, "lone_wall_between_opposite_domains": {"model": "These are worked out from each method's sliding curve and the layer's stiffness, by the continuum Frenkel–Kontorova model of two flat sheets that share the strain, and not from a cell with a wall in it. A shear wall runs along the slip, and a tensile one across it. The width is the slip over its steepest gradient.", "layer's_C11_and_C12_N_per_m": {"r²SCAN+rVV10": [579.1, 167.3], "rev-vdW-DF2": [538.8, 154.8], "optB86b-vdW": [539.1, 155.6], "LDA": [560.1, 168.8]}, "shear_wall's_energy_eV_per_nm": {"r²SCAN+rVV10": 2.832, "rev-vdW-DF2": 2.729, "optB86b-vdW": 2.733, "LDA": 2.787}, "shear_wall's_width_nm": {"r²SCAN+rVV10": 4.12, "rev-vdW-DF2": 4.02, "optB86b-vdW": 4.0, "LDA": 3.94}, "tensile_wall's_energy_eV_per_nm": {"r²SCAN+rVV10": 4.749, "rev-vdW-DF2": 4.571, "optB86b-vdW": 4.582, "LDA": 4.716}, "tensile_wall's_width_nm": {"r²SCAN+rVV10": 6.91, "rev-vdW-DF2": 6.73, "optB86b-vdW": 6.71, "LDA": 6.67}}, "r²SCAN+rVV10_along_the_long_diagonal": {"shift_from_the_eclipsed_stacking_A": [0.0, 0.835, 1.669, 2.086, 2.504], "energy_meV_per_cell": [216.98, 114.63, 0.0, 20.28, 38.2], "spacing_A": [2.997, 2.788, 2.6, 2.633, 2.667], "potential's_step_mV": [0.0, 95.4, 331.3, 235.2, 0.0]}, "r²SCAN+rVV10_structure_in_the_first_hollow": {"cell_A": [[2.5036, -1.4454, 0.0], [2.5036, 1.4454, 0.0], [0.0, 0.0, 32.0]], "fractional_positions": {"N": "0.0000 0.0000 0.2447; 0.3333 0.3333 0.3134; 0.3333 0.3333 0.3905; 0.0000 0.0000 0.4593; 0.3333 0.3333 0.5406; 0.6667 0.6667 0.6095; 0.6667 0.6667 0.6866; 0.3333 0.3333 0.7554", "Si": "0.3333 0.3333 0.2595; 0.3333 0.3333 0.4444; 0.6667 0.6667 0.5556; 0.6667 0.6667 0.7405", "Mo": "0.6667 0.6667 0.3520; 0.0000 0.0000 0.6480"}}, "run_times": ["r²SCAN+rVV10 relaxation in VASP, 7 runs (7 to 14 atoms): 124 to 1,098 s each on 16 vCPUs (AMD EPYC, Intel Xeon).", "r²SCAN+rVV10 relaxation in VASP, 4 runs (14 atoms): 431 to 1,684 s each on 32 vCPUs (AMD EPYC, Intel Xeon).", "r²SCAN+rVV10 single point and bands in VASP (14 atoms): 245 s on 32 vCPUs (AMD EPYC).", "r²SCAN+rVV10 single points in VASP (14 atoms): 978 s on 16 vCPUs (AMD EPYC).", "rev-vdW-DF2 relaxation in VASP, 2 runs (7 atoms): 90 to 238 s each on 8 vCPUs (AMD EPYC).", "rev-vdW-DF2 relaxation in VASP, 7 runs (7 to 14 atoms): 178 to 1,243 s each on 16 vCPUs (AMD EPYC, Intel Xeon).", "rev-vdW-DF2 single point and bands in VASP (14 atoms): 180 s on 32 vCPUs (AMD EPYC).", "rev-vdW-DF2 single point and bands with spin–orbit coupling in VASP (14 atoms): 1,013 s on 32 vCPUs (Intel Xeon).", "rev-vdW-DF2 single points in VASP (14 atoms): 581 s on 16 vCPUs (Intel Xeon).", "optB86b-vdW relaxation in VASP, 2 runs (7 atoms): 76 to 247 s each on 8 vCPUs (AMD EPYC).", "optB86b-vdW relaxation in VASP, 7 runs (7 to 14 atoms): 184 to 1,684 s each on 16 vCPUs (AMD EPYC, Intel Xeon).", "optB86b-vdW single point and bands in VASP (14 atoms): 180 s on 32 vCPUs (AMD EPYC).", "optB86b-vdW single points in VASP (14 atoms): 705 s on 16 vCPUs (AMD EPYC).", "LDA relaxation in VASP, 2 runs (7 atoms): 56 to 139 s each on 8 vCPUs (AMD EPYC).", "LDA relaxation in VASP, 7 runs (7 to 14 atoms): 165 to 1,175 s each on 16 vCPUs (AMD EPYC, Intel Xeon).", "LDA single point and bands in VASP (14 atoms): 113 s on 32 vCPUs (AMD EPYC).", "LDA single points in VASP (14 atoms): 360 s on 16 vCPUs (AMD EPYC).", "HSE06-D3(BJ) single point in VASP, 3 runs (14 atoms): 778 to 1,284 s each on 32 vCPUs (AMD EPYC).", "r²SCAN+rVV10 single points with spin in VASP (14 atoms): 847 s on 16 vCPUs (AMD EPYC).", "r²SCAN+rVV10 single points of the layers, together and alone, in VASP (14 atoms): 565 s on 16 vCPUs (Intel Xeon)."]}